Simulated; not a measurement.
{"formula": "Sc3Zr3FeSb2", "space_group": "P-62m", "property": "orbital make-up of the electronic states", "method": {"name": "r²SCAN, with Löwdin's projections of the states", "program": "our DFT code", "known_error": "In our tests on 61 crystals, our DFT code and VASP agreed within 0.05 eV on a centre and 1 point on a share nine times in ten, but another choice of orbitals often changes a share by 10 to 60% of itself, and typically moves a centre by 0.1 eV, or by 0.3 for an early metal's d and 0.7 for a metal's p."}, "notes": ["Our DFT code projects the states on free atoms' orbitals, made orthogonal by Löwdin's method, and our own script averages over energy, so counts and shares are approximate.", "A shell's centre is the mean energy of the middle 80% of its filled states, over all its element's atoms, and its marks are the means around their 10% and 90% points. Its count includes its share of the bonds, so a formally empty shell has one too.", "Energies are from the Fermi level, and states are counted down to −12 eV, or −17 for Sc 3d, Zr 4d, Sb 5s and Sb 5p. A shell may have gaps between its marks, so its centre is a mean and needn't be a level. Weight in a distant band can pull a mark far out, and the centre too.", "Densities of states are of both spins, and are converged to about 5%, except beside narrow peaks and in dips. Those at the Fermi level are averaged over about 0.1 eV, so beside a steep edge they take in its tail.", "The rest of the states lies in shells that aren't named, such as most elements' outer s, or in no orbital, as between the atoms. Most metals' empty p shells aren't projected on, so their neighbours' counts and shares take in part of that weight.", "The d shell of Sc is wide enough to take in part of the neighbours' states, so its weight in the filled states and at the Fermi level can be too high.", "These states are calculated without spin–orbit coupling, which would split Sb 5p.", "The remaining notes are on the crystal's structure and ground state.", "r²SCAN puts the magnetic metals Cr, Fe and Co too low in energy beside many of their compounds, so one that has been made can seem unstable, most of all where that element is among its competing phases.", "r²SCAN can give a metal moments that are too large, or that the real one lacks, and can choose the wrong order."], "structure": {"cell": {"a": 7.676, "c": 3.788}, "sites": [["Sc", "3f", 0.2422, 0, 0], ["Zr", "3g", 0.6054, 0, 0.5], ["Fe", "1b", 0, 0, 0.5], ["Sb", "2c", "1/3", "2/3", 0]], "relaxed_in": "r²SCAN", "starting_structure": "a calculated one from the Open Quantum Materials Database"}, "values": {"filled_shells": {"Sc 3d": {"electrons_per_atom": 1.9, "centre_eV": -1.49, "lower_mark_eV": -3.7, "upper_mark_eV": -0.3}, "Zr 4d": {"electrons_per_atom": 3.2, "centre_eV": -1.64, "lower_mark_eV": -4.6, "upper_mark_eV": -0.3}, "Fe 3d": {"electrons_per_atom": 6.8, "centre_eV": -2.48, "lower_mark_eV": -3.2, "upper_mark_eV": -0.8}, "Sb 5s": {"electrons_per_atom": 1.5, "centre_eV": -10.19, "lower_mark_eV": -10.8, "upper_mark_eV": -8.3}, "Sb 5p": {"electrons_per_atom": 3.8, "centre_eV": -3.54, "lower_mark_eV": -4.9, "upper_mark_eV": -1.7}}, "states_at_the_fermi_level_per_eV_per_atom": 0.51, "mean_states_per_eV_per_atom_in_ranges_from_the_fermi_level": {"−1.5 to 0 eV": 0.96, "−0.3 to 0 eV": 0.68, "0 to 0.3 eV": 0.89, "0 to 1.5 eV": 0.84}, "shares_at_the_fermi_level_percent": {"Zr 4d": 45, "Sc 3d": 31, "Fe 3d": 9, "Sb 5p": 3, "the rest": 10}, "states_at_the_fermi_level_per_eV_per_atom_of_its_element": {"Sc 3d": 0.48, "Zr 4d": 0.7, "Fe 3d": 0.42, "Sb 5s": 0.005, "Sb 5p": 0.078}}, "ground_state": {"method": "r²SCAN", "program": "our DFT code", "energy_above_hull_meV_per_atom": 73, "magnetic_order": "ferromagnetic"}, "notes_on_the_results": {"notes": ["Within 1.5 eV of the Fermi level the density of states, per eV and atom and averaged over about 0.1 eV, is highest (1.48) at −0.90 eV. It stays above half of that from −1.08 to −0.23 eV. Within 1.5 eV of the Fermi level it is lowest (0.50) at +1.00 eV."]}, "run_times": {"this_property": ["Our DFT code, r²SCAN single point with density of states (9 atoms, 324 k-points, 1,700-point k-mesh for the density of states, spin-polarised): 40 s on 16 vCPUs (AMD EPYC)."]}}